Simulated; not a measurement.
{"formula": "Ba3Al2As4", "space_group": "Pnma", "property": "band gap", "method": {"name": "HSE06, without phonons or spin–orbit coupling, but for the values that name the coupling", "program": "dft", "known_error": "In our tests on 150 semiconductors to which it gave 1 to 4 eV, HSE06 missed the measured gap by 0.3 eV on average, and was up to about 1 eV too narrow in ionic ones."}, "notes": ["In our tests on 16 gaps under 4 eV, HSE06 with the coupling was 0.2 eV narrower than measured on average, and it can be 1 eV narrower in an ionic crystal."], "structure": {"cell": {"a": 7.441, "b": 11.796, "c": 11.88}, "sites": [["Ba", "4c", 0.0934, 0.25, 0.2384], ["Ba", "8d", 0.0807, 0.076, 0.8622], ["Al", "8d", 0.0593, 0.1256, 0.5374], ["As", "4c", 0.3148, 0.25, 0.4721], ["As", "4c", 0.4075, 0.25, 0.8258], ["As", "8d", 0.158, 0.559, 0.6136]], "relaxed_in": "r²SCAN+rVV10", "starting_structure": "a calculated one from the Materials Project"}, "values": {"band_gap_eV": 1.75, "gap_type": "direct", "valence_top_at": "Γ", "conduction_bottom_at": "Γ", "least_direct_gap_eV": 1.75, "band_gap_with_spin_orbit_eV": 1.69}, "ground_state": {"method": "r²SCAN+rVV10", "program": "dft", "energy_above_hull_meV_per_atom": 0, "band_gap_eV": 1.43, "magnetic_order": "none"}, "notes_on_the_results": {"notes": ["The gap with spin–orbit coupling is HSE06's, less the 0.06 eV that the coupling takes from the gap in r²SCAN on this structure.", "The remaining notes are on the crystal's structure and ground state.", "An estimate puts this formula's other structure higher. It rests on a stored DFT result in the DFT code's r²SCAN, shifted by a fit to the scale of the DFT code's r²SCAN+rVV10. Only the shift depends on a structure that a learned potential relaxed."]}, "run_times": {"this_property": ["HSE06 single point with band energies (36 atoms, 4 k-points, bands at 6 k-points): 55 s on 32 vCPUs (AMD EPYC).", "r²SCAN single point (36 atoms, 12 k-points): 43 s on 4 vCPUs (AMD EPYC).", "r²SCAN single point (36 atoms, 54 k-points): 49 s on 16 vCPUs (Intel Xeon).", "r²SCAN single point with band energies, 2 runs (36 atoms, 12 k-points): 15 s (bands at 4 k-points) and 47 s (bands at 46 k-points) on 16 vCPUs (AMD EPYC).", "r²SCAN+SOC single point with band energies (36 atoms, 12 k-points, with a search for the band edges over many further k-points): 98 s on 16 vCPUs (AMD EPYC).", "Together these used 88 vCPU-minutes.", "Of these, the runs added for a study of the band edges with spin–orbit coupling (methods run: r²SCAN, r²SCAN+SOC) used 59 vCPU-minutes.", "A calculation may also rest on runs that weren't added for it."]}}